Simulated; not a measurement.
{"formula": "FeBe4Si", "space_group": "F-43m", "property": "refractive index and optical absorption", "method": {"name": "r²SCAN by independent particles, moved to HSE06's gap, without excitons, local fields, phonons or spin–orbit coupling", "program": "dft", "known_error": "In our tests on 54 crystals with direct gaps over 1.2 eV, it missed the refractive index measured below the gap by 3% on average, while Abbe numbers were about a quarter too high, and absorption near the edge was often only half the measured."}, "notes": ["The onsets share the error of HSE06's gap. In our tests on eight compounds of Cr, Fe, Co or Ni without moments, HSE06's gap was always wider than the measured one, by 0.5 to 2.3 eV, about as much as it lay above plain r²SCAN's.", "The remaining notes are on the crystal's structure and ground state.", "In an intermetallic compound, boride, carbide or silicide of a transition metal, the gap in r²SCAN can be too wide as well as too narrow."], "caution": "Some of these results are doubtful; see the notes after them.", "values": {"refractive_index_at_long_wavelengths": 4.58, "electronic_permittivity": 20.9, "refractive_index_at_589_nm": 4.92, "abbe_number": null, "onset_of_direct_absorption_at_1_per_μm_eV": 1.44, "onset_above_band_gap_eV": 0.17, "onset_of_direct_absorption_at_10_per_μm_eV": 1.5, "direct_absorption_at_589_nm_per_μm": 32, "efficiency_of_an_ideal_solar_cell_0.5_μm_thick_by_direct_absorption_percent": 27.8}, "structure": {"cell": {"a": 5.81}, "sites": [["Fe", "4a", 0, 0, 0], ["Be", "16e", 0.6257, 0.6257, 0.6257], ["Si", "4c", 0.25, 0.25, 0.25]], "relaxed_in": "r²SCAN", "starting_structure": "a calculated one from the Alexandria database"}, "ground_state": {"method": "r²SCAN", "program": "dft", "energy_above_hull_meV_per_atom": 0, "magnetic_order": "none"}, "notes_on_the_results": {"notes": ["Every transition is moved up by 0.47 eV, which makes the least direct gap 1.44 eV, as in HSE06. The band gap in HSE06 is 1.26 eV, and without phonons nothing is absorbed between the two.", "The transition across r²SCAN's least direct gap, at W, is allowed: its Kane energy 2|p|²/m is 1.61 eV, as a mean over polarisations.", "Up to 8 eV, the mean ε₂, smoothed by 0.1 eV, has peaks of 28 at 3.9 eV and 23 at 4.9 eV.", "Light of 589 nm lies above the direct gap, so the index there is the real part of a complex one, which we haven't tested and which can change fast with the wavelength. The index doesn't rise from 656 nm to 486, where it is 5.41 and 5.06, so it has no Abbe number.", "Sunlight (AM1.5G) offers 36.9 mA/cm² above the band gap of 1.26 eV, of which a film 500 nm thick on a mirror, with no reflection at its front, absorbs 31.3 by direct transitions. With only the radiative loss of a perfect absorber with that gap, a film's efficiency would be 27.8%."]}, "run_times": {"this_property": ["HSE06 single point with band energies (6 atoms, 7×7×7 k-mesh, bands at 5 k-points): 8 s on 16 vCPUs (Intel Xeon).", "r²SCAN single point with independent-particle optics (6 atoms, 9×9×9 k-mesh, 33 bands, k·p interpolation between the k-points): 10 s on 4 vCPUs (AMD EPYC).", "r²SCAN single point with independent-particle optics (6 atoms, 9×9×9 k-mesh, 1 k-point for the optics, 13 empty bands): 4 s on 4 vCPUs (AMD EPYC).", "Together these used 3.1 vCPU-minutes."]}}